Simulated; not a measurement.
{"formula": "WFe4Al", "space_group": "F-43m", "property": "orbital make-up of the electronic states", "method": {"name": "r²SCAN, with Löwdin's projections of the states", "program": "our DFT code", "known_error": "In our tests on 61 crystals, our DFT code and VASP agreed within 0.05 eV on a centre and 1 point on a share nine times in ten, but another choice of orbitals often changes a share by 10 to 60% of itself, and typically moves a centre by 0.1 eV, or by 0.3 for an early metal's d and 0.7 for a metal's p."}, "notes": ["Our DFT code projects the states on free atoms' orbitals, made orthogonal by Löwdin's method, and our own script averages over energy, so counts and shares are approximate.", "A shell's centre is the mean energy of the middle 80% of its filled states, over all its element's atoms, and its marks are the means around their 10% and 90% points. Its count includes its share of the bonds, so a formally empty shell has one too.", "Energies are from the Fermi level, and states are counted down to −12 eV, or −17 for W 5d and Al 3p. A shell may have gaps between its marks, so its centre is a mean and needn't be a level. Weight in a distant band can pull a mark far out, and the centre too.", "Densities of states are of both spins, and are converged to about 5%, except beside narrow peaks and in dips. Those at the Fermi level are averaged over about 0.1 eV, so beside a steep edge they take in its tail.", "The rest of the states lies in shells that aren't named, such as most elements' outer s, or in no orbital, as between the atoms. Most metals' empty p shells aren't projected on, so their neighbours' counts and shares take in part of that weight.", "These states are calculated without spin–orbit coupling, which would split W 5d.", "The remaining notes are on the crystal's structure and ground state.", "r²SCAN puts the magnetic metals Cr, Fe and Co too low in energy beside many of their compounds, so one that has been made can seem unstable, most of all where that element is among its competing phases.", "r²SCAN can give a metal moments that are too large, or that the real one lacks, and can choose the wrong order."], "structure": {"cell": {"a": 6.718}, "sites": [["W", "4a", 0, 0, 0], ["Fe", "16e", 0.6249, 0.6249, 0.6249], ["Al", "4c", 0.25, 0.25, 0.25]], "relaxed_in": "r²SCAN", "starting_structure": "a calculated one from the Alexandria database"}, "values": {"filled_shells": {"W 5d": {"electrons_per_atom": 5.1, "centre_eV": -2.94, "lower_mark_eV": -5.3, "upper_mark_eV": -0.7}, "Fe 3d": {"electrons_per_atom": 6.8, "centre_eV": -2.71, "lower_mark_eV": -4.8, "upper_mark_eV": -0.9}, "Al 3p": {"electrons_per_atom": 2.7, "centre_eV": -3.92, "lower_mark_eV": -6.6, "upper_mark_eV": -1.0}}, "states_at_the_fermi_level_per_eV_per_atom": 0.61, "mean_states_per_eV_per_atom_in_ranges_from_the_fermi_level": {"−1.5 to 0 eV": 0.89, "−0.3 to 0 eV": 0.74, "0 to 0.3 eV": 0.45, "0 to 1.5 eV": 0.8}, "shares_at_the_fermi_level_percent": {"Fe 3d": 62, "W 5d": 21, "Al 3p": 8, "the rest": 9}, "states_at_the_fermi_level_per_eV_per_atom_of_its_element": {"W 5d": 0.79, "Fe 3d": 0.57, "Al 3p": 0.28}}, "ground_state": {"method": "r²SCAN", "program": "our DFT code", "energy_above_hull_meV_per_atom": 171, "magnetic_order": "ferrimagnetic"}, "notes_on_the_results": {"notes": ["Within 1.5 eV of the Fermi level the density of states, per eV and atom and averaged over about 0.1 eV, is highest (1.49) at the lower end of that range. Within 1.5 eV of the Fermi level it is lowest (0.30) at −0.40 eV."]}, "run_times": {"this_property": ["Our DFT code, r²SCAN single point with density of states (6 atoms, 9×9×9 k-mesh, 17×17×17 k-mesh for the density of states, spin-polarised): 2.0 min on 4 vCPUs (Intel Xeon)."]}}